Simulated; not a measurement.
{"formula": "La4Rh3Cu", "space_group": "Pmm2", "property": "plasma frequency and Fermi velocity", "method": {"name": "r²SCAN", "program": "The DFT code and BoltzTraP2 26.3.1", "known_error": "In our tests on 28 metals, its plasma frequencies missed the measured ones by 13% in the median and were mostly too high, most of all in the magnets Fe and FeSn, at 1.7 and 2.6 times the measured."}, "notes": ["BoltzTraP2 interpolated the bands from 477 irreducible k-points. The sums over the Fermi surface are at 300 K, without spin–orbit coupling. The plasma frequency is Drude's, unscreened. All electrons are taken to have one mean free path λ, which isn't calculated. Correlations that make electrons heavier are left out."], "values": {"plasma_frequency_eV": 3.84, "rms_fermi_velocity_1e5_m_per_s": 4.73, "resistivity_times_mean_free_path_1e-16_ohm_m2": 16.5, "lowest_plasma_frequency_eV": 3.49, "highest_plasma_frequency_eV": 4.01, "resistivity_times_mean_free_path_along_best_axis_1e-16_ohm_m2": 15.0, "resistivity_times_mean_free_path_along_worst_axis_1e-16_ohm_m2": 20.4}, "structure": {"cell": {"a": 3.986, "b": 4.365, "c": 11.021}, "sites": [["La", "1a", 0, 0, 0], ["La", "1b", 0, 0.5, 0.2804], ["La", "1c", 0.5, 0, 0.5006], ["La", "1d", 0.5, 0.5, 0.7675], ["Rh", "1a", 0, 0, 0.737], ["Rh", "1b", 0, 0.5, 0.5427], ["Rh", "1c", 0.5, 0, 0.2117], ["Cu", "1d", 0.5, 0.5, 0.0674]], "relaxed_in": "r²SCAN", "starting_structure": "a calculated one from the Alexandria database"}, "ground_state": {"method": "r²SCAN", "program": "dft", "energy_above_hull_meV_per_atom": 24, "magnetic_order": "none"}, "notes_on_the_results": {"notes": ["The plasma frequency is 4.01 eV along b, 3.99 along a and 3.49 along c, with a root mean square of 3.84. On their own k-mesh, these sums have 0.60 states per eV and atom at the Fermi level.", "The resistivity times λ is 15.0 × 10⁻¹⁶ Ω m² along a, 15.2 along b and 20.4 along c, with a harmonic mean of 16.5."]}, "run_times": {"this_property": ["r²SCAN single point with band energies (8 atoms, 240 k-points, bands at 80 k-points): 54 s on 4 vCPUs (AMD EPYC).", "r²SCAN single point with band energies, 4 runs (8 atoms, 240 k-points): from 15 s (bands at 198 k-points) to 37 s (bands at 320 k-points) on 16 vCPUs (AMD EPYC), summing to 1.9 min.", "BoltzTraP2, band interpolation and Boltzmann transport, 3 runs (8 atoms, 7 bands): from 3 s (80 irreducible k-points) to 4 s (477 irreducible k-points) on 4 vCPUs, summing to 11 s.", "Together these used 36 vCPU-minutes."]}}